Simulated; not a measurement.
{"formula": "C10H13NO5", "space_group": "P-1", "property": "electric field gradients and quadrupole couplings", "method": {"name": "r²SCAN+rVV10", "program": "dft", "known_error": "In our tests on 74 crystals, 83 quadrupole couplings of various elements lay typically 10% from the measured ones, and within 25% four times in five, though small ones can be far off."}, "notes": ["The gradients are for atoms at rest. Vzz is the tensor's principal value of largest size. A coupling is the size of eQVzz/h, for the isotope's tabulated quadrupole moment Q (Stone, IAEA, INDC(NDS)-0833, 2021). A site's number counts its element's sites in the structure's order.", "Our tests had no ²H, and no ¹⁴N in a molecule. Where water or a CH₃, NH₃ or NH₄ group turns, a measured coupling is an average, and can be far smaller.", "The remaining notes are on the crystal's structure and ground state.", "In a crystal of molecules, the gap in r²SCAN+rVV10 was typically 35 to 45% narrower than by G₀W₀ in our tests."], "caution": "Some of these results are doubtful; see the notes after them.", "values": {"sites": {"C1": {"Vzz_1e21_V_per_m2": 3.22, "asymmetry": 0.03}, "C2": {"Vzz_1e21_V_per_m2": -3.13, "asymmetry": 0.49}, "C3": {"Vzz_1e21_V_per_m2": 2.47, "asymmetry": 0.27}, "C4": {"Vzz_1e21_V_per_m2": 2.94, "asymmetry": 0.19}, "C5": {"Vzz_1e21_V_per_m2": 3.98, "asymmetry": 0.78}, "C6": {"Vzz_1e21_V_per_m2": -1.03, "asymmetry": 0.79}, "C7": {"Vzz_1e21_V_per_m2": 3.04, "asymmetry": 0.13}, "C8": {"Vzz_1e21_V_per_m2": 2.56, "asymmetry": 0.23}, "C9": {"Vzz_1e21_V_per_m2": 3.18, "asymmetry": 0.28}, "C10": {"Vzz_1e21_V_per_m2": 3.97, "asymmetry": 0.37}, "H1": {"Vzz_1e21_V_per_m2": 2.52, "asymmetry": 0.08, "isotope": "2H", "quadrupole_coupling_size_MHz": 0.174, "highest_NQR_line_MHz": 0.134}, "H2": {"Vzz_1e21_V_per_m2": 2.88, "asymmetry": 0.07, "isotope": "2H", "quadrupole_coupling_size_MHz": 0.199, "highest_NQR_line_MHz": 0.153}, "H3": {"Vzz_1e21_V_per_m2": 2.75, "asymmetry": 0.01, "isotope": "2H", "quadrupole_coupling_size_MHz": 0.19, "highest_NQR_line_MHz": 0.143}, "H4": {"Vzz_1e21_V_per_m2": 2.77, "asymmetry": 0.04, "isotope": "2H", "quadrupole_coupling_size_MHz": 0.191, "highest_NQR_line_MHz": 0.145}, "H5": {"Vzz_1e21_V_per_m2": 2.64, "asymmetry": 0.01, "isotope": "2H", "quadrupole_coupling_size_MHz": 0.183, "highest_NQR_line_MHz": 0.138}, "H6": {"Vzz_1e21_V_per_m2": 2.89, "asymmetry": 0.07, "isotope": "2H", "quadrupole_coupling_size_MHz": 0.2, "highest_NQR_line_MHz": 0.153}, "H7": {"Vzz_1e21_V_per_m2": 2.27, "asymmetry": 0.05, "isotope": "2H", "quadrupole_coupling_size_MHz": 0.157, "highest_NQR_line_MHz": 0.12}, "H8": {"Vzz_1e21_V_per_m2": 1.93, "asymmetry": 0.13, "isotope": "2H", "quadrupole_coupling_size_MHz": 0.134, "highest_NQR_line_MHz": 0.105}, "H9": {"Vzz_1e21_V_per_m2": 3.7, "asymmetry": 0.13, "isotope": "2H", "quadrupole_coupling_size_MHz": 0.255, "highest_NQR_line_MHz": 0.2}, "H10": {"Vzz_1e21_V_per_m2": 2.92, "asymmetry": 0.06, "isotope": "2H", "quadrupole_coupling_size_MHz": 0.202, "highest_NQR_line_MHz": 0.154}, "H11": {"Vzz_1e21_V_per_m2": 2.87, "asymmetry": 0.05, "isotope": "2H", "quadrupole_coupling_size_MHz": 0.198, "highest_NQR_line_MHz": 0.151}, "H12": {"Vzz_1e21_V_per_m2": 2.58, "asymmetry": 0.06, "isotope": "2H", "quadrupole_coupling_size_MHz": 0.178, "highest_NQR_line_MHz": 0.136}, "H13": {"Vzz_1e21_V_per_m2": 2.78, "asymmetry": 0.07, "isotope": "2H", "quadrupole_coupling_size_MHz": 0.192, "highest_NQR_line_MHz": 0.147}, "O1": {"Vzz_1e21_V_per_m2": -14.3, "asymmetry": 0.12, "isotope": "17O", "quadrupole_coupling_size_MHz": 8.87, "highest_NQR_line_MHz": 2.65}, "O2": {"Vzz_1e21_V_per_m2": -11.1, "asymmetry": 0.88, "isotope": "17O", "quadrupole_coupling_size_MHz": 6.87, "highest_NQR_line_MHz": 1.85}, "O3": {"Vzz_1e21_V_per_m2": 11.7, "asymmetry": 0.08, "isotope": "17O", "quadrupole_coupling_size_MHz": 7.25, "highest_NQR_line_MHz": 2.17}, "O4": {"Vzz_1e21_V_per_m2": -12.1, "asymmetry": 0.45, "isotope": "17O", "quadrupole_coupling_size_MHz": 7.52, "highest_NQR_line_MHz": 2.18}, "O5": {"Vzz_1e21_V_per_m2": -16.6, "asymmetry": 0.93, "isotope": "17O", "quadrupole_coupling_size_MHz": 10.3, "highest_NQR_line_MHz": 2.75}, "N": {"Vzz_1e21_V_per_m2": 2.72, "asymmetry": 0.21, "Vzz_axis": "towards a neighbouring C", "isotope": "14N", "quadrupole_coupling_size_MHz": 1.34, "highest_NQR_line_MHz": 1.08}}}, "structure": {"cell": {"a": 5.945, "b": 7.52, "c": 12.093, "alpha": 90.93, "beta": 102.31, "gamma": 108.78}, "sites": [["C", "2i", -0.0151, 0.2741, 0.0672], ["C", "2i", 0.1137, 0.7785, 0.1668], ["C", "2i", 0.1268, 0.2896, 0.8941], ["C", "2i", 0.1753, 0.3162, 0.012], ["C", "2i", 0.1931, 0.8905, 0.6145], ["C", "2i", 0.214, 0.7024, 0.5855], ["C", "2i", 0.2554, 0.7963, -0.0045], ["C", "2i", 0.3066, 0.8231, 0.1133], ["C", "2i", 0.3953, 0.658, 0.6817], ["C", "2i", 0.434, 0.4748, 0.6484], ["H", "2i", 0.0109, 0.765, 0.3207], ["H", "2i", 0.0221, 0.2941, 0.1589], ["H", "2i", 0.0345, 0.5963, 0.5762], ["H", "2i", 0.2757, 0.7019, 0.5069], ["H", "2i", 0.2681, 0.9441, 0.3179], ["H", "2i", 0.2736, 0.3199, 0.8498], ["H", "2i", 0.2676, 0.7162, 0.3238], ["H", "2i", 0.269, 0.1466, 0.5775], ["H", "2i", 0.2538, 0.2378, 0.3063], ["H", "2i", 0.3629, 0.3702, 0.0606], ["H", "2i", 0.4043, 0.8318, 0.9524], ["H", "2i", 0.3175, 0.6374, 0.7572], ["H", "2i", 0.4934, 0.8806, 0.1631], ["O", "2i", 0.1059, 0.9192, 0.6933], ["O", "2i", 0.2451, 0.3294, 0.6218], ["O", "2i", 0.2823, 0.0217, 0.5495], ["O", "2i", 0.3527, 0.5184, 0.3502], ["O", "2i", 0.3812, 0.1913, 0.2917], ["N", "2i", 0.1691, 0.8039, 0.2905]], "relaxed_in": "r²SCAN+rVV10", "starting_structure": "a measured one from the Crystallography Open Database"}, "ground_state": {"method": "r²SCAN+rVV10", "program": "dft", "energy_above_hull_meV_per_atom": 152, "magnetic_order": "none"}, "notes_on_the_results": {"notes": ["By Löwdin's projections, N's p orbital along the axis of Vzz holds 1.27 electrons, and the two across it 1.42 each on average. These counts move charge from anions to cations, so they compare only between sites with like neighbours, and to about 0.03 electron. In our tests an imbalance of under 0.2 electron followed the gradient poorly.", "Where the asymmetry is near 1, Vzz's sign and axis say little.", "The remaining notes are on the crystal's structure and ground state.", "Its volume ends 7% smaller than in the measured structure from which it began. The calculation leaves out thermal and zero-point expansion."]}, "run_times": {"this_property": ["r²SCAN+rVV10 single point with electric field gradients (58 atoms, 100 k-points): 31 s on 16 vCPUs (Intel Xeon).", "r²SCAN+rVV10 single point (58 atoms, 100 k-points): 47 s on 16 vCPUs (Intel Xeon).", "Together these used 21 vCPU-minutes."]}}